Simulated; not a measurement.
{"formula": "MoO3", "space_group": "P2_1/m", "property": "point defect", "of": {"defect": "interstitial O"}, "method": {"name": "r²SCAN+rVV10 supercell at one k-point, searched from several starting structures in PBEsol, corrected for its size, and set against HSE06's band edges, with the energies of the states that are stable or nearly so from a larger supercell of 144 atoms", "program": "VASP 6.6.1, with our DFT code for the band edges and the permittivity, and pydefect 0.10.1 for the correction", "known_error": "This sort of defect wasn't checked systematically, but donors' levels deeper than 0.1 eV were 0.4 eV from measured ones on average, and anion vacancies' 0.6 eV; formation energies were 0.5 eV off for Schottky and Frenkel pairs, nearly all in halides, and a like calculation of neutral oxygen vacancies was 0.8 eV off; those tests had no larger supercell."}, "notes": ["Charges from +2 to −2 were calculated, in a supercell of 72 atoms whose images lie 9.6 Å apart. There, at one mean-value k-point, away from Γ, VASP relaxed 35 defect structures with PBEsol, and then, with r²SCAN+rVV10, the best at each charge that the defect held. A relaxation stops, often at its first step in the second functional, once it is predicted to gain under 4 meV more in the first or 8 meV in the second, and that gain is counted. One that runs out of steps may have up to 50 meV left. The size correction (after Kumagai and Oba) uses a static permittivity of 6 to 29 by axis.", "Each charge's spin was chosen in PBEsol, at a k-point that splits degenerate levels, so a higher one may be the true one. Only its likeliest places were calculated, so a lower one may have been missed. Only the nearest neighbours are listed, so longer bonds may be left out. In such a compound of Mo, HSE06's gap may be too wide as well as too narrow, and the levels' depths err with it. The edges' error also passes into the formation energies of charged states, and of those with a shallow or localised carrier.", "The remaining notes are on the crystal's structure and ground state.", "The gap in r²SCAN+rVV10 is typically 20 to 30% too narrow, by our tests."], "caution": "Some of these results are doubtful; see the notes after them.", "structure": {"cell": {"a": 3.906, "b": 3.677, "c": 7.076, "beta": 103.56}, "sites": [["Mo", "2e", 0.1672, 0.25, 0.2102], ["O", "2e", 0.2275, 0.25, 0.4517], ["O", "2e", 0.5961, 0.25, 0.1778], ["O", "2e", 0.9438, 0.25, 0.8674]], "relaxed_in": "r²SCAN+rVV10", "starting_structure": "a calculated one from the Materials Project"}, "values": {"host_band_gap_eV": 3.29, "stable_charges": [1, 0, -2], "transition_levels": [{"charges": "+1/0", "above_valence_band_eV": 1.75, "below_conduction_band_eV": 1.54}, {"charges": "0/-2", "above_valence_band_eV": 2.85, "below_conduction_band_eV": 0.44}], "formation_energy_with_fermi_level_at_valence_band_top_eV": {"+2": 0.43, "+1": 0.42, "0": 2.17, "-1": 5.68, "-2": 7.87}, "formation_energy_with_fermi_level_in_mid_gap_eV": 2.07, "growth_for_these_energies": {"chemical_potentials_from_elements_at_0_K_eV": {"O": -0.81}, "in_equilibrium_with": ["solid Mo₉O₂₆ from the Materials Project"]}, "unpaired_electrons": {"+1": 1, "0": 0, "-2": 0}, "capture_of_a_carrier": {"charge_before": 0, "captures": "hole", "zero_phonon_line_eV": 1.75, "relaxation_energy_eV": 1.07, "mean_phonon_energy_meV": 69, "huang_rhys_factor": 15.6, "classical_barrier_to_nonradiative_capture_eV": 0.11, "emission_peak_if_radiative_eV": null, "emission_width_at_300_K_eV": null}}, "ground_state": {"method": "r²SCAN+rVV10", "program": "our DFT code", "energy_above_hull_meV_per_atom": 24, "magnetic_order": "none"}, "notes_on_the_results": {"notes": ["Aligned by the mean electrostatic potential, HSE06's valence-band top lies 0.65 eV below r²SCAN+rVV10's, and its conduction-band bottom 0.30 eV above r²SCAN+rVV10's, whose gap is 2.33 eV with the supercell's settings. Unless it is said below, a deep level stays put while those edges move, so its depth changes by that edge's shift.", "With r²SCAN+rVV10, VASP also relaxed the states that are stable or nearly so in a larger supercell, of 144 atoms whose images lie 12.2 Å apart, and corrected them likewise. That changed their energies by +0.06 eV at +2, +0.02 eV at +1, −0.02 eV at 0, +0.01 eV at −1 and +0.09 eV at −2. The results include those changes, while the structures, the relaxation that follows a capture and any other state's energy are the first cell's. Counting from the valence-band top, the first cell alone gave (+2/+1) at 0.04 eV; (+1/0) at 1.78 eV; (0/−2) at 2.79 eV.", "The level (0/−2) takes more than one electron at once (negative U), and there the charge −1 lies 0.67 eV higher.", "At a charge of −2, it has 2 Mo at 1.91 to 1.95 Å and 2 O at 2.21 to 2.33 Å. At a charge of 0, it has 1 O at 1.45 Å. At a charge of +1, with one unpaired electron and 84% of the atoms' spin on two O, it has 1 O at 1.32 Å.", "At a charge of +2 it or the atoms near it can rearrange, but the best such structure that was found misses being stable by 0.00 eV where it comes nearest: it has 1 O at 1.28 Å.", "By these energies the crystal can't form from O₂ at 1000 K and 1 bar (−1.10 eV for O), so the growth that needs the least of that gas is taken, whether or not it is the best. From its element at 0 K, whatever else that would form, it costs 0.81 eV less.", "At a charge of 0 the defect can capture a hole from the valence-band top, which frees 1.75 eV. The atoms then move, by 2.1 amu^½ Å in mass-weighted distance, and give 1.07 eV to phonons, so the emission peaks at 0.67 eV. Of that relaxation, 0.23 eV is the correction for the cell's size, mostly for the ions' polarisation beyond it. The motion and its forces are only those within the cell. By the forces that set off that motion, the phonons' mean energy is 69 meV, and so the Huang–Rhys factor is 16. That makes the band 0.64 eV wide at half its height in the cold, and 0.69 eV at 300 K. The two states' parabolas cross 0.11 eV up, which is the classical barrier to capture without light. Any error in HSE06's gap passes into these energies. Stiff modes rule the phonons' mean energy, so the Huang–Rhys factor is a lower bound. By these energies so much of what the capture frees goes to phonons that it would hardly give light, so its peak and width are only for information. The hole is taken from its band's edge, though by this method it first traps itself in this crystal, by 0.22 eV, which would lower the zero-phonon line by as much. In our tests in GaN, this method's emission peaks were 0.15 to 0.9 eV too low.", "The remaining notes are on the crystal's structure and ground state.", "The crystal lies 24 meV per atom above another structure of this formula, in space group P2_1/c."]}, "run_times": {"this_property": ["Our DFT code, r²SCAN single point, 2 runs (8 atoms): 6 s (90 k-points) and 10 s (384 k-points) on 4 vCPUs (AMD EPYC).", "Our DFT code, r²SCAN single point with band energies, 4 runs (8 atoms): from 7 s (90 k-points, bands at 32 k-points) to 10 s (192 k-points, bands at 4 k-points) on 4 vCPUs (AMD EPYC), summing to 33 s.", "Our DFT code, HSE06 single point with band energies (8 atoms, 90 k-points, bands at 7 k-points): 35 s on 16 vCPUs (AMD EPYC).", "Our DFT code, r²SCAN DFPT Γ-point phonons, permittivity and Born charges with their ground state (8 atoms, 90 k-points, further k-points of its own for the field's response): 23 s on 4 vCPUs (Intel Xeon 6975P-C).", "pydefect, finite-size charge corrections, 35 runs: 2 to 3 s each on 4 vCPUs (AMD EPYC), summing to 77 s.", "Its runs, timed or not, include those on the perfect crystal, and any on an element, but not those behind its hull of competing phases."]}}